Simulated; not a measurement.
{"title": "Dissociative adsorption, on bare amorphous InGaZnO₄: ZrCp(NMe₂)₃ dissociates at its bond to NMe₂", "sort": "dissociative adsorption", "process": "Steps of this sort occur in chemical vapour and atomic layer deposition. These molecules and this surface are one of many combinations that were calculated for comparison, and need not be a working process.", "equation": "ZrCp(NMe₂)₃ → Zr(C₅H₅)(NMe₂)₂* + NMe₂*", "notation": "A star marks what is bound to the surface. Cp is cyclopentadienyl and NMe₂ is dimethylamido.", "surface": "bare amorphous InGaZnO₄", "molecules": ["ZrCp(NMe₂)₃, (cyclopentadienyl)tris(dimethylamido)zirconium"], "series": [{"series": "on several surfaces: ZrCp(NMe₂)₃ dissociates at its bond to NMe₂", "what_changes": "the surface", "here": "bare amorphous InGaZnO₄"}, {"series": "on bare amorphous InGaZnO₄: a precursor of Zr dissociates at its bond to NMe₂", "what_changes": "the rest of the precursor", "here": "ZrCp(NMe₂)₃"}], "method": {"slab": "The slab was cut from a glass that the learned potential PET-MAD-S 1.6 quenched from the melt, and that r²SCAN+rVV10 relaxed to zero stress. Its lower part is held, and carries three split water molecules. That potential placed the water, and annealed the slab, and r²SCAN+rVV10 then chose among several forms. This is one patch of 1.2 nm² of one glass, whose sites differ from each other and from other patches'. For this record DFT relaxed all but the 49 held atoms of the slab's 93 (Ga₁₂In₁₂Zn₁₂H₆O₅₁), in a periodic cell of 10.83 by 10.76 Å at 88° (1.16 nm²) that is 32.5 Å high. Any DFT that went into making the slab beforehand, as for its lattice constants, was done in our DFT code, another plane-wave PAW code.", "dft": "Plane-wave PAW DFT in VASP 6.6.1, with a cutoff of 500 eV, the Γ point alone, Gaussian smearing of 0.01 eV and a dipole correction. Each gas is one molecule in a box, at the same cutoff. The PAW datasets are VASP's C_GW_new, Ga_d, H_GW, In_d, N_GW_new, O_GW_new, Zn_GW and Zr_sv_GW, whose projectors are applied in real space on slabs. Structures were converged on r²SCAN+rVV10's own forces, to 0.03 eV/Å unless a doubt says otherwise, by our optimiser, in which a learned potential only chooses the next point. Each energy is then a single point from a fresh start, with its total moment held at a whole number. Where a closed shell on a slab had orbitals that polarise easily, or a narrow gap, a start with opposed moments was tried too, and a triplet if that won, if the gap was narrow or, in r²SCAN+rVV10, if one atom had filled and empty levels close together. A molecule with a small gap was tried at other total moments. Other methods began from r²SCAN+rVV10's moments, and on a slab kept an open shell's total. The lowest state is given, and that search can miss a lower one. The values in HSE06-D3(BJ), rev-vdW-DF2 and RPBE are such single points on r²SCAN+rVV10's structures, and not those methods' own minima or saddles. RPBE has no dispersion term, so can put a state that dispersion binds, as it does a large adsorbed molecule, far too high. Short launches in RPBE start each run, seed its spins, and print the charges of r²SCAN+rVV10's orbitals, which they then hold still. Their energies and forces, of which VASP can warn, aren't used.", "search": "Paths were searched with the potential PET-MAD (PET-MAD-S 1.6, learned from r²SCAN without spin), with D3(BJ) added. From 16 choices of reacting atoms it relaxed 203 poses with the bonds half made, tried to climb from 38 of them to saddles, and drove the bonds from 20 other starts, and found 16 paths, repeats included. The choices were of these sorts: with the molecule's Zr brought to an O atom bonded to two Ga, and its N to a Zn atom bonded to three O; with the molecule's Zr brought to an O atom bonded to one Ga and one In, and its N to an In atom bonded to four O, across the bond between those; with the molecule's Zr brought to an O atom bonded to one Ga and one In, and its N to a Ga atom bonded to four O; with the molecule's Zr brought to an O atom bonded to two Ga, and its N to a Ga atom bonded to four O, across the bond between those; with the molecule's Zr brought to an O atom bonded to two Ga and one Zn, and its N to a Zn atom bonded to three O, across the bond between those; with the molecule's Zr brought to an O atom bonded to three Zn, and its N to a Zn atom bonded to three O, across the bond between those; with the molecule's Zr brought to an O atom bonded to one Ga and one In, and its N to a Ga atom bonded to four O, across the bond between those; with the molecule's Zr brought to an O atom bonded to one Ga, one In and one Zn, and its N to a Zn atom bonded to three O, across the bond between those. A second learned potential made 189 further searches for saddles and relaxed 200 poses of the adsorbed gas. A path, or another reaction altogether, may exist."}, "known_errors": ["This sort of step missed our check against measurements. Against 2 measured activation energies of water's and methanol's sticking on Si(001), with zero-point terms added, r²SCAN+rVV10 was off by 0.45 eV on average (123% of their mean size), and too low in each. On the same structures the error was 0.27 eV (74%) in HSE06-D3(BJ), 0.33 eV (92%) in rev-vdW-DF2, 0.15 eV (40%) in RPBE. An apparent activation energy of sticking is only a rough measure of the saddle's energy from the gas. No precursor was checked. These checks, and any counts of repeated searches, are from calculations in our DFT code, another code. On our DFT code's structures for 81 cases, VASP's barriers and energies differed from that code's by a mean 0.016 eV in r²SCAN+rVV10 (1.4% of their mean size), by 0.009 eV or less in HSE06-D3(BJ) and RPBE (under 1%), and by 0.031 eV in rev-vdW-DF2 (3%). In the 38 quickest of 64 cases that were repeated whole, r²SCAN+rVV10's values differed by a median 0.013 eV (1%). But three of those searches ended with another path or site, and had values up to fourfold, or 1.5 eV, apart.", "In 97 random steps of this kind, searched with one potential, a second search with twice the tries found a path more than 0.1 eV lower, or one with no barrier, in 16, where barriers averaged 0.9 eV. Three slower ones hadn't ended, and neither search can find a mechanism that wasn't among its routes.", "In our DFT code, a finer k-mesh moved barriers and reaction energies by under 0.01 eV on average (under 1%), and by 0.17 eV at most.", "Energies are electronic ones, extrapolated to no smearing, with no zero-point, thermal or entropy terms and no spin–orbit coupling. They hold for this slab and coverage, and the slab's size wasn't varied for this case."], "reacting_bonds": {"where_the_product's_search_began": "with the molecule's Zr brought to an O atom bonded to two Ga, and its N to a Ga atom bonded to four O, across the bond between those", "bonds_to_form": ["Zr94–O66", "N115–Ga81"], "bonds_to_break": ["Zr94–N115"], "bonds_free_to_break_or_stay": ["O66–Ga81"]}, "outcome": "No path for this step was found, so the barrier is unknown. One search ended thus: “The search hadn't ended after 93 DFT calculations.” The surface after the step is the product that the potential put first, relaxed by DFT. The lowest product found is another.", "values": [{"quantity": "barrier", "definition": "No path was found.", "eV": null}, {"quantity": "adsorption energy", "definition": "The energy of the adsorbed complex less that of the reactants apart. It's negative where the gas binds, before it reacts. Places near the reacting sites were searched, and DFT also began from the lowest pose of a separate search over the whole face.", "eV": {"r²SCAN+rVV10": -3.76, "HSE06-D3(BJ)": -3.64, "rev-vdW-DF2": -3.14, "RPBE": -0.33}, "agreement": "The slab's 3 methods with dispersion agree on the sign, and span 0.62 eV, or 16% of r²SCAN+rVV10's value. RPBE, without dispersion, has the same sign as r²SCAN+rVV10."}, {"quantity": "reaction energy", "definition": "The energy of the surface after the step less that of the reactants apart. It's negative where the step releases energy.", "eV": {"r²SCAN+rVV10": -3.65, "HSE06-D3(BJ)": -3.75, "rev-vdW-DF2": -2.99, "RPBE": -0.34}, "agreement": "The slab's 3 methods with dispersion agree on the sign, and span 0.76 eV, or 21% of r²SCAN+rVV10's value. RPBE, without dispersion, has the same sign as r²SCAN+rVV10."}, {"quantity": "reaction energy to the lowest product found", "definition": "The same equation's energy, to the lowest product of a separate search over sites and conformers, which a learned potential proposed and DFT relaxed. No path to that product was calculated. This case's series take this value. Its route or site, before it relaxed: with the molecule's Zr brought to an O atom bonded to two Ga, and its N to a Ga atom bonded to four O, across the bond between those. In it O66 is bonded to Ga83 and Zr94; Ga81 is bonded to O67, N106, O79 and O69; N106 is bonded to C105, C107 and Ga81.", "eV": {"r²SCAN+rVV10": -4.08, "HSE06-D3(BJ)": -4.2, "rev-vdW-DF2": -3.4, "RPBE": -0.75}, "agreement": "The slab's 3 methods with dispersion agree on the sign, and span 0.80 eV, or 20% of r²SCAN+rVV10's value. RPBE, without dispersion, has the same sign as r²SCAN+rVV10."}], "notes": ["HSE06-D3(BJ)'s exact exchange is on VASP's coarser grid (PRECFOCK = Fast). "], "states": {"about": "All of these are r²SCAN+rVV10's, unless a key names another method. An atom's number is its place in the cell, and a bonded neighbour is any atom within about 1.3 times the sum of the covalent radii, which at a saddle can be a mere contact. Energies count from the surface before the step, with any arriving gas far away. A slab's gap and edges are those of the whole thin slab at its k-points, surface states and underside included, so they aren't the material's own. Where a molecule has no bound empty level, its LUMO is a state of its box. The dipole is the whole cell's, and is positive where its positive end is on top. Bader's charges are from VASP's smooth valence density, in basins that critic2 found, and in tests lay up to 0.23 e from those of our DFT code (about 6% of Si's, and 10% of H's). Bader's charges are left out where their basins were doubtful, and on a slab with covalent bonds between like atoms, where their signs can mislead. Hirshfeld's are on another scale, and are usually several times smaller. ", "in_order": [{"state": "the surface before the step", "is": "a minimum", "lengths_Å": {"O66–Ga81": 1.82}, "bonded_neighbours_Å": {"O66": "Ga81 1.82, Ga83 1.83", "Ga81": "O66 1.82, O67 1.87, O79 1.90, O69 1.90"}, "bader_charges_e": {"O66": -1.18, "Ga81": 1.88}, "hirshfeld_charges_e": {"O66": -0.42, "Ga81": 0.53}, "gap_eV": {"r²SCAN+rVV10": 1.92, "HSE06-D3(BJ)": 2.99}, "band_edges_from_the_vacuum_eV": {"r²SCAN+rVV10": {"highest_filled": -7.24, "lowest_empty": -5.32}, "HSE06-D3(BJ)": {"highest_filled": -8.02, "lowest_empty": -5.04}}, "dipole_e_Å": -1.21}, {"state": "the arriving gas", "is": "a molecule of ZrC₁₁H₂₃N₃", "lengths_Å": {"Zr94–N115": 2.07}, "bonded_neighbours_Å": {"Zr94": "N106 2.06, N124 2.06, N115 2.07, C98 2.54, C99 2.56, C97 2.57, C96 2.59, C95 2.59", "N115": "C114 1.44, C116 1.45, Zr94 2.07"}, "hirshfeld_charges_e": {"N115": -0.27}, "homo_lumo_gap_eV": {"r²SCAN+rVV10": 3.53, "HSE06-D3(BJ)": 4.4}}, {"state": "the adsorbed complex", "is": "a minimum off the path, the lowest that was found with the gas whole, which may lie at another site", "energy_eV": -3.76, "lengths_Å": {"Zr94–N115": 2.09, "Zr94–O66": 2.13, "N124–Ga83": 1.99}, "bonded_neighbours_Å": {"O66": "Ga81 1.84, Ga83 2.09, Zr94 2.13", "Ga83": "O71 1.86, O78 1.90, O67 1.98, O66 2.09, N124 1.99", "Zr94": "N115 2.09, N106 2.27, N124 2.38, O66 2.13, C98 2.52, C99 2.52, C97 2.55, C95 2.55, C96 2.57", "N115": "C116 1.45, C114 1.46, Zr94 2.09", "N124": "C125 1.47, C123 1.48, Ga83 1.99, Zr94 2.38"}, "hirshfeld_charges_e": {"O66": -0.41, "Ga83": 0.43, "N115": -0.24, "N124": -0.2}, "gap_eV": {"r²SCAN+rVV10": 1.1, "HSE06-D3(BJ)": 1.93}, "dipole_e_Å": -0.34, "other_bonds_since_the_reactants": "Zn62–N106 and Ga83–N124 formed"}, {"state": "the surface after the step", "is": "a minimum", "energy_eV": -3.65, "lengths_Å": {"Zr94–O66": 1.96, "N115–Ga81": 1.85, "Zr94–N115": 4.71, "O66–Ga81": 4.18}, "bonded_neighbours_Å": {"O66": "Ga83 1.79, Zr94 1.96", "Ga81": "O67 1.82, O79 1.89, O69 1.93, N115 1.85", "Zr94": "O66 1.96, O61 2.29, N124 2.09, N106 2.35, C99 2.51, C98 2.52, C95 2.57, C97 2.58, C96 2.61", "N115": "C116 1.45, C114 1.45, Ga81 1.85"}, "hirshfeld_charges_e": {"O66": -0.43, "Ga81": 0.51, "N115": -0.2}, "gap_eV": {"r²SCAN+rVV10": 0.49, "HSE06-D3(BJ)": 1.26}, "band_edges_from_the_vacuum_eV": {"r²SCAN+rVV10": {"highest_filled": -4.82, "lowest_empty": -4.33}, "HSE06-D3(BJ)": {"highest_filled": -5.34, "lowest_empty": -4.08}}, "dipole_e_Å": -0.59, "other_bonds_since_the_reactants": "O61–Zr94 and Zn75–N106 formed"}]}, "structures": {"about": "Positions in Å of the reacting groups and the atoms that hold them, with the vacuum along +z. The slab is periodic in its plane, so two bonded atoms may be printed a cell apart. The minima and saddles are r²SCAN+rVV10's.", "the surface before the step": "O61 13.35 8.74 15.69; O66 7.39 7.85 17.02; O67 8.36 7.84 14.57; O69 10.44 6.85 16.52; Zn75 12.71 10.41 15.03; O79 8.85 4.95 15.85; Ga81 8.58 6.81 16.12; Ga83 7.02 8.88 15.55", "the surface after the step": "O61 2.55 8.59 15.70; O66 5.09 9.11 16.48; O67 7.80 7.82 15.07; O69 10.39 6.84 16.30; Zn75 1.83 10.50 15.38; O79 8.85 4.87 15.80; Ga81 8.47 6.66 16.30; Ga83 6.53 9.15 15.42; Zr94 3.56 9.02 17.71; C95 3.20 6.49 17.96; C96 2.09 7.07 18.61; C97 2.56 7.78 19.74; C98 3.97 7.64 19.77; C99 4.37 6.85 18.67; H100 3.19 5.88 17.06; H101 1.05 6.93 18.33; H102 1.95 8.32 20.45; H103 4.63 8.08 20.51; H104 5.39 6.60 18.38; C105 1.81 11.73 18.16; N106 1.68 10.42 17.52; C107 0.36 9.93 17.92; H108 1.00 12.41 17.86; H109 1.77 11.67 19.25; H110 2.80 12.16 17.93; H111 -0.46 10.59 17.55; H112 0.25 9.92 19.02; H113 0.15 8.91 17.59; C114 8.04 5.80 18.95; N115 7.72 6.83 17.98; C116 7.78 8.15 18.57; H117 9.04 5.92 19.40; H118 7.31 5.81 19.77; H119 8.01 4.81 18.48; H120 7.01 8.26 19.36; H121 8.76 8.38 19.04; H122 7.57 8.94 17.84; C123 5.45 11.45 18.36; N124 4.46 10.51 18.87; C125 4.20 10.82 20.26; H126 6.39 11.37 18.92; H127 5.10 12.50 18.46; H128 5.66 11.28 17.31; H129 3.41 10.19 20.68; H130 5.11 10.67 20.88; H131 3.90 11.87 20.39"}, "run_times": ["search for the step's paths with the learned potential PET-MAD and D3(BJ) (131 atoms): 6,554 s on 16 vCPUs (AMD EPYC).", "first guesses at the step's saddles with the learned potential PET-MAD and D3(BJ) (131 atoms): 758 s on 16 vCPUs (AMD EPYC).", "searches for saddles and their ends with a learned potential, and not DFT, 3 runs (131 atoms): 41 to 303 s each on one shared H100.", "turning groups about their bonds, with no energies: 3 s on 4 vCPUs (AMD EPYC).", "relaxations with a learned potential, and not DFT, 2 runs (131 atoms): 38 to 44 s each on one shared H100.", "checks of the proposed structures with the learned potential PET-MAD and D3(BJ), 2 runs (131 atoms): 31 to 231 s each on 8 vCPUs (AMD EPYC, Intel Xeon).", "r²SCAN+rVV10 relaxation in VASP, with the learned potential PET-MAD choosing the steps, 10 runs (93 to 131 atoms): 1,234 to 31,417 s each on 32 vCPUs (AMD EPYC, Intel Xeon).", "r²SCAN+rVV10 single point in VASP, after a rough start in RPBE, 10 runs (93 to 131 atoms): 932 to 21,073 s each on 32 vCPUs (AMD EPYC, Intel Xeon).", "r²SCAN+rVV10 relaxation of a molecule in VASP, with the learned potential PET-MAD choosing the steps (38 atoms): 7,371 s on 8 vCPUs (AMD EPYC).", "r²SCAN+rVV10 single point of a molecule in VASP, after a rough start in RPBE (38 atoms): 774 s on 8 vCPUs (AMD EPYC).", "r²SCAN+rVV10 search for saddles and their ends in VASP, with the learned potential PET-MAD choosing the steps (131 atoms): 87,100 s on 32 vCPUs (AMD EPYC).", "search for the lowest product with the learned potential PET-MAD and D3(BJ) (131 atoms): 924 s on 16 vCPUs (AMD EPYC).", "a single point in VASP, with no result as it ran out of memory, 3 runs: 824 to 2,610 s each on 16 vCPUs (AMD EPYC, Intel Xeon).", "rev-vdW-DF2 single point in VASP, after a rough start in RPBE, 3 runs (131 atoms): 1,765 to 6,733 s each on 32 vCPUs (AMD EPYC, Intel Xeon).", "RPBE single point in VASP, after a rough start in RPBE, 4 runs (93 to 131 atoms): 840 to 3,754 s each on 16 vCPUs (AMD EPYC).", "HSE06-D3(BJ) single point in VASP, after a rough start in RPBE, 4 runs (93 to 131 atoms): 1,209 to 6,695 s each on 32 vCPUs (AMD EPYC).", "rev-vdW-DF2 single point of a molecule in VASP, after a rough start in RPBE (38 atoms): 1,872 s on 8 vCPUs (Intel Xeon).", "RPBE single point of a molecule in VASP, after a rough start in RPBE (38 atoms): 665 s on 8 vCPUs (AMD EPYC).", "HSE06-D3(BJ) single point of a molecule in VASP, after a rough start in RPBE (38 atoms): 279 s on 8 vCPUs (AMD EPYC).", "rev-vdW-DF2 single point in VASP, after a rough start in RPBE (93 atoms): 1,870 s on 16 vCPUs (AMD EPYC).", "r²SCAN+rVV10 force constants by finite differences in VASP, 3 runs (93 to 131 atoms): 6,670 to 40,089 s each on 32 vCPUs (AMD EPYC).", "r²SCAN+rVV10 force constants by finite differences in VASP (38 atoms): 10,396 s on 8 vCPUs (AMD EPYC)."]}